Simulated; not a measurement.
{"formula": "AlSb", "space_group": "F-43m", "property": "shifts of the vibrations at Γ with pressure", "method": {"name": "harmonic modes at Γ, from force constants by displacements in r²SCAN+rVV10, in cells with 2% less and more volume, with the shape and atoms relaxed", "program": "The DFT code, with our own scripts for the modes and their slopes", "known_error": "In our tests on 14 insulators without moments, half of 62 measured slopes, all under 10 cm⁻¹ per GPa, were met within 0.4, and nine in ten within 1.1."}, "notes": ["A Grüneisen parameter is −d ln ν/d ln V, and a slope is that times the frequency over the bulk modulus, both at zero pressure and 0 K.", "Polar modes are taken at their transverse frequencies.", "In our tests, two codes' Grüneisen parameters differed by up to 0.15 for lines above 170 cm⁻¹, and mostly by up to 0.4 for those from 90 to 150, and none under 90 was compared.", "The values leave out spin–orbit coupling.", "The remaining notes are on the crystal's structure and ground state.", "The gap in r²SCAN+rVV10 is typically 20 to 30% too narrow, by our tests.", "With spin–orbit coupling a gap in r²SCAN+rVV10 is usually too narrow, so it needn't be nearer the real one than the gap without."], "values": {"highest_mode_slope_cm-1_per_GPa": 6.3, "highest_mode_gruneisen_parameter": 1.13, "least_gruneisen_parameter_of_modes_from_50_cm-1": 1.13, "modes": [{"frequency_cm-1": 317, "symmetry": "T2", "allowed_in": "Raman and infrared", "gruneisen_parameter": 1.13, "slope_cm-1_per_GPa": 6.3, "kinetic_energy_and_motion": "Al 82%, Sb 18%"}], "bulk_modulus_GPa": 57}, "measured": ["The measured highest Raman-active phonon that isn't an LO mode is 322 cm⁻¹, by Raman scattering, on a film (Lin et al., Solid State Communications, 1998).", "A measured frequency includes anharmonicity, which a harmonic one leaves out, and a mode that the measurement doesn't see can lie higher.", "Measured: bulk modulus 59.2 GPa (298 K, adiabatic).", "Measured: bulk modulus 58 GPa (zincblende).", "Measured: bulk modulus 57 GPa (zincblende, EDXD)."], "structure": {"cell": {"a": 6.159}, "sites": [["Al", "4a", 0, 0, 0], ["Sb", "4c", 0.25, 0.25, 0.25]], "relaxed_in": "r²SCAN+rVV10", "starting_structure": "a measured one from the Crystallography Open Database"}, "ground_state": {"method": "r²SCAN+rVV10", "program": "dft", "energy_above_hull_meV_per_atom": 0, "magnetic_order": "none"}, "notes_on_the_results": {"notes": ["A separate calculation of its harmonic spectrum, by frozen waves, found no imaginary mode at its own wavevectors."]}, "run_times": {"this_property": ["r²SCAN+rVV10 relaxation in a fixed cell, 3 runs (2 atoms, 9×9×9 k-mesh, 1 step): 3 s each on 4 vCPUs, summing to 9 s.", "r²SCAN+rVV10 finite-difference Γ-point phonons with their ground state, 3 runs (2 atoms, 6×6×6 k-mesh): 20 to 23 s each on 4 vCPUs (AMD EPYC), summing to 64 s.", "Together these used 4.9 vCPU-minutes."]}}